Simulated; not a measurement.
{"formula": "Lu5Sn3", "space_group": "P6_3/mcm", "property": "formation and cohesive energy", "units": {"formation energy": "eV per atom", "cohesive energy": "eV per atom"}, "notes": ["These energies are for 0 K, without zero-point motion, and without spin–orbit coupling unless their method names it.", "The starting structure is a calculated one from the Materials Project, with 16 atoms in the primitive cell.", "A method without structure_from relaxed the crystal itself. Its time sums all of its runs on this crystal, with any search of magnetic orders. A method with structure_from starts from that ground state, whose runs its time leaves out, and so does one with relaxed_again_from, which then relaxes the crystal by its own method. Runs on elements and free atoms, which many crystals share, are mostly left out too. Machines differ, so like runs' times can differ severalfold. K-points are counted before symmetry."], "notes_on_several_methods": [{"methods": ["r²SCAN", "r²SCAN+D3", "r²SCAN+D4", "r²SCAN, corrected for spin–orbit coupling"], "note": "r²SCAN puts grey tin, the reference for Sn, too far below white tin, so a metal's formation energy can be about 0.1 eV too high for each Sn atom."}], "calculated": {"learned potentials": [{"method": "MACE-MPA-0 (a learned potential that was trained on PBE), at its own relaxed structure and not DFT's", "program": "UPET 0.3.1; MACE 0.3.16; ASE 3.30", "values": {"formation energy": -0.681}, "vCPU_hours": 0.22, "longest_run": "The learned potentials MACE-MPA-0, PET-MAD, PET-OMat and PET-OMATPES, relaxation in each (36 atoms): 50 s on 4 vCPUs (AMD EPYC)", "time_is_shared_with": ["PET-MAD", "PET-OMATPES", "PET-OMat"]}, {"method": "PET-MAD (a learned potential that was trained on r²SCAN), at its own relaxed structure and not DFT's", "program": "UPET 0.3.1; MACE 0.3.16; ASE 3.30", "values": {"formation energy": -0.741}, "vCPU_hours": 0.22, "longest_run": "The learned potentials MACE-MPA-0, PET-MAD, PET-OMat and PET-OMATPES, relaxation in each (36 atoms): 50 s on 4 vCPUs (AMD EPYC)", "time_is_shared_with": ["PET-OMATPES", "PET-OMat", "MACE-MPA-0"]}, {"method": "PET-OMat (a learned potential that was trained on PBE), at its own relaxed structure and not DFT's", "program": "UPET 0.3.1; MACE 0.3.16; ASE 3.30", "values": {"formation energy": -0.675}, "vCPU_hours": 0.22, "longest_run": "The learned potentials MACE-MPA-0, PET-MAD, PET-OMat and PET-OMATPES, relaxation in each (36 atoms): 50 s on 4 vCPUs (AMD EPYC)", "time_is_shared_with": ["PET-MAD", "PET-OMATPES", "MACE-MPA-0"]}, {"method": "PET-OMATPES (a learned potential that was trained on r²SCAN), at its own relaxed structure and not DFT's", "program": "UPET 0.3.1; MACE 0.3.16; ASE 3.30", "values": {"formation energy": -0.773}, "vCPU_hours": 0.22, "longest_run": "The learned potentials MACE-MPA-0, PET-MAD, PET-OMat and PET-OMATPES, relaxation in each (36 atoms): 50 s on 4 vCPUs (AMD EPYC)", "time_is_shared_with": ["PET-MAD", "PET-OMat", "MACE-MPA-0"]}], "the local density approximation": [{"method": "LDA", "program": "our DFT code", "notes": ["Its PAW files were made for PBE, and in tests two programs' LDA formation energies typically differed by 0.01 eV per atom, and by 0.02 in oxides."], "values": {"formation energy": -0.707}, "vCPU_hours": 0.23, "longest_run": "Our DFT code, LDA single point (16 atoms, 288 k-points): 44 s on 4 vCPUs (AMD EPYC)"}], "GGAs": [{"method": "AM05", "program": "VASP 6.6.1", "values": {"formation energy": -0.699}}, {"method": "BLYP", "program": "our DFT code", "values": {"formation energy": -0.526}, "vCPU_hours": 0.33, "longest_run": "Our DFT code, BLYP single point (16 atoms, 288 k-points): 52 s on 4 vCPUs (AMD EPYC)"}, {"method": "PBE", "program": "VASP 6.6.1", "values": {"formation energy": -0.649}}, {"method": "PBE", "program": "our DFT code", "values": {"formation energy": -0.648}, "vCPU_hours": 0.29, "longest_run": "Our DFT code, PBE single point (16 atoms, 96 k-points, spin-polarised, light settings): 35 s on 4 vCPUs (AMD EPYC)"}, {"method": "PBEsol", "program": "our DFT code", "values": {"formation energy": -0.7}, "vCPU_hours": 0.23, "longest_run": "Our DFT code, PBEsol single point (16 atoms, 288 k-points): 40 s on 4 vCPUs (Intel Xeon)"}, {"method": "PBEsol", "program": "VASP 6.6.1", "values": {"formation energy": -0.7}}, {"method": "revPBE", "program": "our DFT code", "values": {"formation energy": -0.627}, "vCPU_hours": 0.95, "longest_run": "Our DFT code, revPBE single point (16 atoms, 96 k-points, spin-polarised, light settings): 61 s on 16 vCPUs (Intel Xeon)"}, {"method": "RPBE", "program": "our DFT code", "values": {"formation energy": -0.618}, "vCPU_hours": 0.7, "longest_run": "Our DFT code, RPBE single point (16 atoms, 96 k-points, spin-polarised, light settings): 40 s on 4 vCPUs (AMD EPYC)"}], "GGAs with dispersion forces": [{"method": "BEEF-vdW", "program": "VASP 6.6.1", "values": {"formation energy": -0.603}}, {"method": "optB86b-vdW", "program": "VASP 6.6.1", "values": {"formation energy": -0.684}}, {"method": "optB88-vdW", "program": "VASP 6.6.1", "values": {"formation energy": -0.656}}, {"method": "PBE+D3", "program": "our DFT code", "values": {"formation energy": -0.694}, "vCPU_hours": 0.33, "longest_run": "Our DFT code, PBE+D3 single point (16 atoms, 288 k-points): 43 s on 4 vCPUs (Intel Xeon)"}, {"method": "rev-vdW-DF2", "program": "VASP 6.6.1", "values": {"formation energy": -0.674}}, {"method": "revPBE+D3", "program": "our DFT code", "values": {"formation energy": -0.709}, "vCPU_hours": 0.28, "longest_run": "Our DFT code, revPBE+D3 single point (16 atoms, 288 k-points): 25 s on 4 vCPUs (AMD EPYC)"}, {"method": "rVV10", "program": "VASP 6.6.1", "values": {"formation energy": -0.587}}, {"method": "vdW-DF-cx", "program": "VASP 6.6.1", "values": {"formation energy": -0.699}}, {"method": "vdW-DF2", "program": "VASP 6.6.1", "values": {"formation energy": -0.46}}, {"method": "vdW-DF3-opt2", "program": "VASP 6.6.1", "values": {"formation energy": -0.672}}, {"method": "BEEF-vdW, with its ensemble's spread", "program": "VASP 6.6.1", "relaxed_again_from": "r²SCAN", "uncertainty_of_the_calculation": {"formation energy": 0.14}, "values": {"formation energy": -0.603}}], "meta-GGAs": [{"method": "LAK", "program": "VASP 6.6.1", "values": {"formation energy": -0.598}, "notes_on_the_results": {"notes": ["Its formation energy is from hcp Lu (space group P6_3/mmc, ferromagnetic in LAK, unlike the real metal) and grey Sn (space group Fd-3m)."]}}, {"method": "OFR2", "program": "VASP 6.6.1", "notes": ["In our tests this functional took one or more elements, which it isn't run on, to energies that seem too low by over 0.1 eV per atom. A compound could do the same."], "values": {"formation energy": -0.72}}, {"method": "r²SCAN", "program": "our DFT code", "values": {"formation energy": -0.742, "cohesive energy": 4.67}, "vCPU_hours": 1.3, "longest_run": "Our DFT code, r²SCAN single point (16 atoms, 96 k-points, spin-polarised, light settings): 57 s on 16 vCPUs (AMD EPYC)", "notes_on_the_results": {"notes": ["Its formation energy is from hcp Lu (space group P6_3/mmc, ferromagnetic in r²SCAN, unlike the real metal; the moments lower it by about 25 meV per atom) and grey Sn (space group Fd-3m)."]}}, {"method": "r²SCAN", "program": "VASP 6.6.1", "values": {"formation energy": -0.741, "cohesive energy": 4.64}, "notes_on_the_results": {"notes": ["Its formation energy is from hcp Lu (space group P6_3/mmc, ferromagnetic in r²SCAN, unlike the real metal; the moments lower it by about 25 meV per atom) and grey Sn (space group Fd-3m)."]}}, {"method": "r²SCAN", "program": "ABINIT 10.8.3", "values": {"formation energy": -0.745}}, {"method": "r²SCAN+D3", "program": "our DFT code", "values": {"formation energy": -0.773}, "vCPU_hours": 1.0, "longest_run": "Our DFT code, r²SCAN+D3 single point (16 atoms, 288 k-points): 57 s on 4 vCPUs (AMD EPYC)", "notes_on_the_results": {"notes": ["Its formation energy is from hcp Lu (space group P6_3/mmc, ferromagnetic in r²SCAN+D3, unlike the real metal; the moments lower it by about 25 meV per atom) and grey Sn (space group Fd-3m)."]}}, {"method": "r²SCAN+D4", "program": "our DFT code", "values": {"formation energy": -0.76}, "vCPU_hours": 1.3, "longest_run": "Our DFT code, r²SCAN+D4 single point (16 atoms, 96 k-points, spin-polarised, light settings): 81 s on 16 vCPUs (Intel Xeon)", "notes_on_the_results": {"notes": ["Its formation energy is from hcp Lu (space group P6_3/mmc, ferromagnetic in r²SCAN+D4, unlike the real metal; the moments lower it by about 25 meV per atom) and grey Sn (space group Fd-3m)."]}}, {"method": "r²SCAN+rVV10", "program": "our DFT code", "values": {"formation energy": -0.775, "cohesive energy": 4.94}, "vCPU_hours": 1.3, "longest_run": "Our DFT code, r²SCAN+rVV10 single point (32 atoms, 48 k-points, spin-polarised, light settings): 69 s on 16 vCPUs (AMD EPYC)", "notes_on_the_results": {"notes": ["Its formation energy is from hcp Lu (space group P6_3/mmc, ferromagnetic in r²SCAN+rVV10, unlike the real metal; the moments lower it by about 25 meV per atom) and grey Sn (space group Fd-3m)."]}}, {"method": "r²SCAN+rVV10, corrected for spin–orbit coupling", "program": "our DFT code", "structure_from": "r²SCAN+rVV10", "spin_orbit_shift_from": {"formation energy": "r²SCAN+rVV10+SOC in our DFT code", "cohesive energy": "r²SCAN+rVV10+SOC in our DFT code"}, "values": {"formation energy": -0.777}, "vCPU_hours": 0.28, "longest_run": "Our DFT code, r²SCAN+rVV10+SOC single point with density of states (16 atoms, 80 k-points, 640-point k-mesh for the density of states): 64 s on 16 vCPUs (Intel Xeon)", "notes_on_the_results": {"notes": ["Its formation energy is from hcp Lu (space group P6_3/mmc, ferromagnetic in r²SCAN+rVV10, unlike the real metal; the moments lower it by about 25 meV per atom) and grey Sn (space group Fd-3m)."]}}, {"method": "r²SCAN, corrected for spin–orbit coupling", "program": "our DFT code", "structure_from": "r²SCAN", "spin_orbit_shift_from": {"formation energy": "r²SCAN+SOC in our DFT code", "cohesive energy": "r²SCAN+SOC in our DFT code"}, "values": {"formation energy": -0.743}, "vCPU_hours": 0.21, "longest_run": "Our DFT code, r²SCAN+SOC single point with density of states (16 atoms, 80 k-points, 640-point k-mesh for the density of states): 47 s on 16 vCPUs (AMD EPYC)", "notes_on_the_results": {"notes": ["Its formation energy is from hcp Lu (space group P6_3/mmc, ferromagnetic in r²SCAN, unlike the real metal; the moments lower it by about 25 meV per atom) and grey Sn (space group Fd-3m)."]}}], "hybrid functionals": [{"method": "B3LYP", "program": "our DFT code", "values": {"formation energy": -0.658}, "vCPU_hours": 4.7, "longest_run": "Our DFT code, B3LYP relaxation (16 atoms, 36 k-points, 5 steps): 6.7 min on 32 vCPUs (AMD EPYC)", "notes_on_the_results": {"notes": ["Its formation energy is from hcp Lu (space group P6_3/mmc, ferromagnetic in the lowest state that our search found in B3LYP, unlike the real metal) and grey Sn (space group Fd-3m)."]}}, {"method": "HSE06", "program": "our DFT code", "values": {"formation energy": -0.756}, "vCPU_hours": 3.5, "longest_run": "Our DFT code, HSE06 relaxation (16 atoms, 36 k-points, 4 steps): 4.0 min on 32 vCPUs (AMD EPYC)", "notes_on_the_results": {"notes": ["Its formation energy is from hcp Lu (space group P6_3/mmc, ferromagnetic in the lowest state that our search found in HSE06, unlike the real metal; the moments lower it by about 45 meV per atom) and grey Sn (space group Fd-3m)."]}}, {"method": "HSE06+D3", "program": "our DFT code", "values": {"formation energy": -0.857}, "vCPU_hours": 6.2, "longest_run": "Our DFT code, HSE06+D3 relaxation (16 atoms, 36 k-points, 4 steps): 9.2 min on 32 vCPUs (AMD EPYC)", "notes_on_the_results": {"notes": ["Its formation energy is from hcp Lu (space group P6_3/mmc, ferromagnetic in the lowest state that our search found in HSE06+D3, unlike the real metal; the moments lower it by about 45 meV per atom) and grey Sn (space group Fd-3m)."]}}, {"method": "HSEsol", "program": "our DFT code", "values": {"formation energy": -0.802}, "vCPU_hours": 9.6, "longest_run": "Our DFT code, HSEsol relaxation (16 atoms, 36 k-points, 4 steps): 16 min on 32 vCPUs (Intel Xeon)", "notes_on_the_results": {"notes": ["Its formation energy is from hcp Lu (space group P6_3/mmc, ferromagnetic in the lowest state that our search found in HSEsol, unlike the real metal) and grey Sn (space group Fd-3m)."]}}, {"method": "PBE0", "program": "our DFT code", "values": {"formation energy": -0.76}, "vCPU_hours": 4.0, "longest_run": "Our DFT code, PBE0 relaxation (16 atoms, 36 k-points, 4 steps): 5.4 min on 32 vCPUs (AMD EPYC)", "notes_on_the_results": {"notes": ["Its formation energy is from hcp Lu (space group P6_3/mmc, ferromagnetic in the lowest state that our search found in PBE0, unlike the real metal) and grey Sn (space group Fd-3m)."]}}, {"method": "r²SCAN0", "program": "our DFT code", "values": {"formation energy": -0.801}, "vCPU_hours": 4.8, "longest_run": "Our DFT code, r²SCAN0 relaxation (16 atoms, 36 k-points, 4 steps): 6.8 min on 32 vCPUs (Intel Xeon)", "notes_on_the_results": {"notes": ["Its formation energy is from hcp Lu (space group P6_3/mmc, ferromagnetic in the lowest state that our search found in r²SCAN0, unlike the real metal) and grey Sn (space group Fd-3m)."]}}, {"method": "r²SCANh", "program": "our DFT code", "values": {"formation energy": -0.768}, "vCPU_hours": 3.8, "longest_run": "Our DFT code, r²SCANh relaxation (16 atoms, 36 k-points, 4 steps): 4.9 min on 32 vCPUs (AMD EPYC)", "notes_on_the_results": {"notes": ["Its formation energy is from hcp Lu (space group P6_3/mmc, ferromagnetic in the lowest state that our search found in r²SCANh, unlike the real metal) and grey Sn (space group Fd-3m)."]}}, {"method": "HSE06, corrected for spin–orbit coupling", "program": "our DFT code", "structure_from": "HSE06", "spin_orbit_shift_from": {"formation energy": "r²SCAN+SOC in our DFT code"}, "values": {"formation energy": -0.756}, "vCPU_hours": 0.29, "longest_run": "Our DFT code, r²SCAN+SOC single point with density of states (16 atoms, 80 k-points, 640-point k-mesh for the density of states): 66 s on 16 vCPUs (AMD EPYC)", "notes_on_the_results": {"notes": ["Its formation energy is from hcp Lu (space group P6_3/mmc, ferromagnetic in the lowest state that our search found in HSE06, unlike the real metal; the moments lower it by about 45 meV per atom) and grey Sn (space group Fd-3m)."]}}]}, "without_a_value": [{"methods": ["HSE06 in VASP"], "why": "It gave no result. The cell is over our size limit for HSE06 in VASP, which counts its volume, electrons and k-points."}, {"methods": ["SCAN in VASP"], "why": "It gave no result. The electrons did not reach self-consistency."}, {"methods": ["revTPSS in VASP"], "why": "Our set-up doesn't run it."}, {"methods": ["r²SCAN-L in VASP"], "why": "Our set-up doesn't run it."}, {"methods": ["AFQMC on cohesion, on r²SCAN in our DFT code"], "why": "Our set-up doesn't run it: This set-up of AFQMC has no energy for a free atom of Lu."}, {"methods": ["diffusion Monte Carlo on cohesion, on r²SCAN in our DFT code"], "why": "Our set-up doesn't run it: This tool has no energy for a free atom of Lu."}, {"methods": ["the RPA on formation and cohesion, on r²SCAN in our DFT code"], "why": "Our set-up doesn't run it: For the cell of this crystal, with 16 atoms in 418 Å³, one of the RPA's runs could outlast the 20 hours on 32 vCPUs that a run is given here. The time also goes by a cell's electrons and its symmetry, and is longer for a metal, a magnet or a narrow gap, which take a finer k-mesh here. That goes by its ground state in r²SCAN, and not by the real crystal."}]}